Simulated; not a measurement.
{"formula": "C11H10Cl2N2NiO", "space_group": "P-1", "property": "band gap", "method": {"name": "HSE06, without phonons or spin–orbit coupling", "program": "dft", "known_error": "In our tests on 44 magnetic insulators of 3d metals, HSE06 missed the measured gap, mostly an edge of absorption, by 0.7 eV on average, and was usually too wide."}, "notes": ["The least direct gap is taken within one spin.", "Excitations within a partly filled d shell can absorb light far below this gap.", "Coordinates of k are in the reciprocal axes of the conventional cell.", "The remaining notes are on the crystal's structure and ground state.", "r²SCAN+rVV10 can choose the wrong magnetic order, or give one to a crystal that really has none."], "caution": "The crystal's structure or ground state is in some doubt; see the notes after the results.", "values": {"band_gap_eV": 2.58, "gap_type": "between opposite spins", "valence_top_at": "zone-boundary point k = (0.5, 0.5, 0)", "conduction_bottom_at": "zone-boundary point k = (0.5, 0, 0)", "least_direct_gap_eV": 2.68, "least_direct_gap_at": "zone-boundary point k = (0.5, 0.5, 0)"}, "structure": {"cell": {"a": 7.794, "b": 8.738, "c": 9.658, "alpha": 75.39, "beta": 70.25, "gamma": 70.27}, "sites": [["N", "2i", 0.004, 0.1753, 0.139], ["N", "2i", 0.208, 0.1152, 0.8696], ["H", "2i", 0.037, 0.8783, 0.6345], ["H", "2i", 0.0121, 0.3067, 0.7798], ["H", "2i", 0.1804, 0.3443, 0.2784], ["H", "2i", 0.2447, 0.0481, 0.4587], ["H", "2i", 0.2802, 0.5295, 0.0492], ["H", "2i", 0.2273, 0.5574, 0.4191], ["H", "2i", 0.3393, 0.656, 0.5783], ["H", "2i", 0.3653, 0.9517, 0.7183], ["H", "2i", 0.4593, 0.4704, 0.7912], ["H", "2i", 0.4783, 0.087, 0.7317], ["Ni", "2i", 0.264, 1.0113, 0.0674], ["C", "2i", 0.064, 0.7302, 0.9754], ["C", "2i", 0.0954, 0.7977, 0.7228], ["C", "2i", 0.0549, 0.2326, 0.8777], ["C", "2i", 0.2311, 0.6032, 0.9543], ["C", "2i", 0.2166, 0.3185, 0.3817], ["C", "2i", 0.2641, 0.6727, 0.6928], ["C", "2i", 0.2509, 0.1633, 0.4759], ["C", "2i", 0.2402, 0.4272, 0.4473], ["C", "2i", 0.3317, 0.5722, 0.8103], ["C", "2i", 0.294, 0.188, 0.5922], ["C", "2i", 0.3433, 0.0799, 0.7256], ["O", "2i", 0.289, 0.35, 0.5754], ["Cl", "2i", 0.2277, 0.8418, 0.2907], ["Cl", "2i", 0.4479, 0.1836, 0.0415]], "relaxed_in": "r²SCAN+rVV10", "starting_structure": "a measured one from the Crystallography Open Database"}, "ground_state": {"method": "r²SCAN+rVV10", "program": "dft", "energy_above_hull_meV_per_atom": 270, "band_gap_eV": 1.36, "magnetic_order": "ferromagnetic", "kind_of_order_is_decided_in_this_method": false}, "notes_on_the_results": {"notes": ["The valence top is in the majority spin, and the conduction bottom in the other.", "The remaining notes are on the crystal's structure and ground state.", "Its volume ends 6% smaller than in the measured structure from which it began. The calculation leaves out thermal and zero-point expansion.", "The magnetic order is undecided, since the lowest states are too close to rank with confidence.", "The gap depends on the order: in r²SCAN+rVV10 and on the same k-points, another state, with opposed spins and no net moment, has a gap that is 0.09 eV wider."]}, "run_times": {"this_property": ["HSE06 single point with band energies (54 atoms, 12 k-points, bands at 6 k-points, spin-polarised): 3.5 min on 16 vCPUs (Intel Xeon)."]}}